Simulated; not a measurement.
{"formula": "Ag8Te3Se", "space_group": "P1", "property": "elastic stiffness", "method": {"name": "r²SCAN, from the stresses under strains of about 1% with the atoms relaxed, at 0 K", "program": "dft", "known_error": "In our tests of r²SCAN on semiconductors and insulators without moments, the bulk modulus was typically 6% from the measured one (167 crystals), and the shear modulus 4%, mostly too high (57). The strained cells have tetrahedra with Blöchl's correction."}, "notes": ["The constants are the independent ones, in Voigt's notation, with x along a and y in the plane of a and b.", "The first three moduli are a polycrystal's, as Hill's means of Reuss's and Voigt's bounds, and they give the sound speeds and the Debye temperature. The hydrostatic bulk modulus is a single crystal's, in the limit of zero pressure. The minimum conductivity is Cahill's estimate of what vibrations alone would carry in the same solid fully disordered, at high temperature, and isn't the crystal's.", "An elastically stable crystal can still have unstable vibrations.", "The values leave out spin–orbit coupling.", "The remaining notes are on the crystal's structure and ground state.", "r²SCAN puts Cu's and Ag's filled d levels too high, so such a compound's gap is typically 0.6 to 1.1 eV too narrow, and can close."], "structure": {"cell": {"a": 4.668, "b": 7.346, "c": 8.222, "alpha": 84.68, "beta": 90.33, "gamma": 89.51}, "sites": [["Ag", "1a", 0, 0, 0], ["Ag", "1a", 0.014, 0.858, 0.3574], ["Ag", "1a", 0.2311, 0.6224, 0.8378], ["Ag", "1a", 0.3765, 0.5301, 0.3892], ["Ag", "1a", 0.5019, 0.8131, 0.1214], ["Ag", "1a", 0.5261, 0.9679, 0.7669], ["Ag", "1a", 0.7358, 0.2112, 0.2917], ["Ag", "1a", 0.9015, 0.2934, 0.7383], ["Te", "1a", 0.2197, 0.1632, 0.4891], ["Te", "1a", 0.4819, 0.2323, 0.9867], ["Te", "1a", 0.7181, 0.6602, 0.6319], ["Se", "1a", 0.9982, 0.6198, 0.1363]], "relaxed_in": "r²SCAN", "starting_structure": "a calculated one from the Alexandria database"}, "values": {"bulk_modulus_GPa": 40.3, "shear_modulus_GPa": 11.1, "young_modulus_GPa": 30.6, "poisson_ratio": 0.37, "elastically_stable": true, "elastic_constants_GPa": {"C11": 63.4, "C12": 24.9, "C13": 40.5, "C22": 60.5, "C23": 34.8, "C33": 68.3, "C44": 6.9, "C55": 9.8, "C66": 13.7, "C14": 1.9, "C15": 7.1, "C16": -1.6, "C24": 3.1, "C25": 5.0, "C26": -2.8, "C34": 1.4, "C35": 4.5, "C36": -1.5, "C45": -1.8, "C46": 0.1, "C56": 0.4}, "density_g_per_cm3": 7.84, "hydrostatic_bulk_modulus_GPa": 36.9, "bulk_modulus_bounds_GPa": [36.9, 43.6], "shear_modulus_bounds_GPa": [10.0, 12.2], "universal_anisotropy_index": 1.3, "bulk_over_shear_modulus": 3.62, "young_moduli_along_x_y_z_GPa": [36.6, 40.2, 35.2], "linear_compressibilities_along_x_y_z_per_TPa": [11.6, 12.6, 3.02], "longitudinal_sound_speed_km_per_s": 2.65, "transverse_sound_speed_km_per_s": 1.19, "mean_sound_speed_km_per_s": 1.34, "debye_temperature_K": 140, "minimum_lattice_thermal_conductivity_W_per_m_K": 0.34}, "ground_state": {"method": "r²SCAN", "program": "dft", "energy_above_hull_meV_per_atom": 25, "magnetic_order": "none"}, "run_times": {"this_property": ["r²SCAN relaxation in a fixed cell for the elastic constants, 13 runs (12 atoms, 672 k-points): from 2.1 min (7 steps) to 3.6 min (8 steps) on 16 vCPUs (AMD EPYC), summing to 36 min.", "r²SCAN single point for the elastic constants (12 atoms, 672 k-points): 70 s on 16 vCPUs (AMD EPYC).", "Together these used 9.9 vCPU-hours."]}}